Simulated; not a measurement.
{"material": "amorphous Zr₅₀Mo₃₈N₁₂", "nominal_atomic_percent": {"Mo": 38.0, "N": 12.0, "Zr": 50.0}, "how_its_cells_were_made": "The learned potential PET-MAD-S 1.6 cooled 6 melts of about 100 atoms (starting temperature 3500 to 3900 K) at 77 to 86 K/ps, with its pressure corrected to DFT's, to 45% of their starting temperature, and then to 300 K in a few ps. VASP, in r²SCAN at one k-point, without spin, then relaxed each glass's atoms and volume at 0 K. Springs keep nitrogen atoms from pairing while a cell is hot, so a real melt might lose that nitrogen as gas. So fast a quench leaves more disorder than a real glass has, and the composition may really crystallise or unmix.", "cells": 6, "density": {"method": "The volume that VASP's r²SCAN gave after the learned potential's quench.", "known_error": "Against 31 measured amorphous metals it was 3% high on average, and its root-mean-square error in a change was 9%.", "g_per_cm3": 7.63}, "resistivity": {"method": "Calculated by the Kubo–Greenwood formula, in r²SCAN without spin, by our plane-wave PAW DFT code, at 500 eV on a shifted 3×3×3 mesh. The formula's delta function is broadened to a half-width of 0.1 eV at 1/e of its height. The cells' conductivities are averaged over the axes and then over the cells. The structure is VASP's relaxed one, with no thermal motion, so the temperature enters only by the Fermi function. Spin–orbit coupling, localisation beyond the cell, and a real sample's impurities, voids and surfaces are left out.", "known_error": "It narrowly missed our bar on 93 measured amorphous metals with under 40% of Mn, Fe and Co. It was about 10% low on average, and the root-mean-square error of the logarithm was 26% (32% among films), against 53% for one constant. By a split made afterwards, the 71 that are based on transition metals give 21% against 28%, with 83% of clearly different pairs in the right order, where our bar is 85%. All ten that measure over 300 µΩ cm came out at 0.4 to 0.7 of that. Only one of the 93 held nitrogen, and none was a boride or phosphide of an early transition metal.", "numerical_tests": "In tests on other cells, a 4×4×4 mesh moved seven resistivities by −2 to +7%. In PBEsol, 200 atoms moved three glasses' by about 1%, and raised a better conductor's by 19%. Our own sum on VASP's matrix elements agreed within 3% in three cells, in r²SCAN and PBEsol.", "cautions": ["Some of these results are doubtful; see the notes after them."], "at_300_k_microohm_cm": 157.0, "its_standard_error_over_the_cells": 3.0, "by_cell_microohm_cm": {"1": 157.0, "2": 151.0, "3": 158.0, "4": 172.0, "5": 153.0, "6": 152.0}, "at_other_broadenings_microohm_cm": {"0.05 eV": 162.0, "0.2 eV": 152.0, "0.4 eV": 147.0}, "notes_on_the_results": {"cautions": ["In cells 2 and 5, Bragg reflections are stronger than in most of our glasses, and such partial order can lower the resistivity.", "In cells 3 and 4, the program found no broadening at which the conductivity is level at 300 K.", "Among the checked alloys that were calculated at 100 to 200 µΩ cm, one constant did as well as this method (22%), so a small difference from another such alloy may not be real."]}}, "thermal_conductivity": {"method": "The electrons' part is from the same Kubo–Greenwood sums, in r²SCAN without spin, by our plane-wave PAW DFT code. The vibrations' part is by the harmonic theory of Allen and Feldman, in r²SCAN without spin, by our plane-wave PAW DFT code. That relaxed the atoms of cells 1 and 2 again, and found the force constants by perturbation theory, at 500 eV and Γ with the levels smeared by 0.2 eV. They were interpolated to 4×4×4 wavevectors, and the theory's delta function was given a standard deviation of 0.54 to 0.55 meV. The structure is frozen at every temperature. Anharmonicity and the long free paths of sound waves are left out.", "known_error": "It failed our check on 17 totals from laboratories, with a root-mean-square error of the logarithm of 44%, against 42% for a guess from one resistivity for all. Without one paper's three Fe–Sn films, whose values are indirect, those are 27 and 39%. By a split made afterwards, the seven non-magnetic ones, all bulk glasses of Zr or Pd, give 9 and 15%, but are too few to judge by. The electrons' part has the resistivity's error. In five non-magnetic glasses the vibrations' part was 0.4 to 0.8 of what the measured total leaves after the Wiedemann–Franz law. Only room temperature was compared.", "cautions": ["Some of these results are doubtful; see the notes after them."], "total_at_300_k_w_per_m_k": 5.29, "electrons_part_at_300_k_w_per_m_k": 4.68, "their_lorenz_number_v2_per_k2": 2.45e-08, "vibrations_part_at_300_k_w_per_m_k": 0.61, "total_by_temperature_w_per_m_k": {"100 K": 2.03, "150 K": 2.89, "200 K": 3.7, "250 K": 4.5, "300 K": 5.29, "400 K": 6.89, "500 K": 8.51, "600 K": 10.1}, "notes_on_the_results": {"cautions": ["In cell 2, some interpolated modes away from Γ are imaginary, and are left out."]}}, "thermopower": {"method": "The same Kubo–Greenwood sums, in r²SCAN without spin, by our plane-wave PAW DFT code.", "known_error": "It isn't converged in the mesh or the broadening, and halving or doubling that flipped its sign in about a third of 270 alloys. In three papers' nine glasses, eight of them based on Ca or Ga, its sign was right, and its root-mean-square error was 4 µV/K, against 6 for guessing zero. It didn't follow their changes with composition.", "at_300_k_microvolt_per_k": 0.2, "its_standard_error_over_the_cells": 1.0, "at_other_broadenings_microvolt_per_k": {"0.05 eV": -0.9, "0.2 eV": 0.5}}, "density_of_states": {"method": "Our sums over the same levels, in r²SCAN without spin, by our plane-wave PAW DFT code, each broadened by exp(−x²/s²) with s = 0.15 eV, and counting both spins.", "known_error": "It wasn't checked against measurements. A measured Sommerfeld coefficient is larger than the bare one, by the electrons' coupling to vibrations and spins.", "at_the_fermi_level_per_ev_and_atom": 0.79, "bare_sommerfeld_coefficient_mj_per_k2_and_mole_of_atoms": 1.9, "by_depth_below_the_fermi_level_per_ev_and_atom": {"0.5 eV": 0.93, "1 eV": 1.03, "1.5 eV": 1.1, "2 eV": 1.08, "2.5 eV": 1.01, "3 eV": 0.94, "3.5 eV": 0.8, "4 eV": 0.39, "4.5 eV": 0.31, "5 eV": 0.43, "5.5 eV": 0.51, "6 eV": 0.3, "6.5 eV": 0.06, "7 eV": 0.0, "7.5 eV": 0.0, "8 eV": 0.0}}, "thermodynamics": {"method": "Our harmonic sums over the modes of cells 1 and 2, in r²SCAN without spin, by our plane-wave PAW DFT code, at constant volume and with no part for electrons or spins.", "known_error": "They weren't checked against measurements. They leave out anharmonicity, expansion, the glass transition and the configurational entropy.", "heat_capacity_j_per_g_k": {"100 K": 0.18, "150 K": 0.226, "200 K": 0.25, "250 K": 0.265, "300 K": 0.273, "400 K": 0.283, "500 K": 0.288, "600 K": 0.291}, "vibrational_entropy_at_300_k_j_per_k_and_mole_of_atoms": 32.6, "zero_point_energy_mev_per_atom": 35.3}, "run_times": ["r²SCAN ground state and Kubo–Greenwood sums in our DFT code, 6 runs (100 atoms): 272 to 313 s each on 16 vCPUs (AMD EPYC).", "r²SCAN relaxation, perturbation theory and Allen–Feldman sums in our DFT code, 2 runs (100 atoms): 784 to 857 s each on 16 vCPUs (AMD EPYC)."]}